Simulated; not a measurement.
{"formula": "Sc0.733Ca0.267Ge", "space_group": "Cmcm", "property": "random alloy", "of": {"alloy": "Sc1-xCaxGe", "x": 0.267}, "method": {"name": "r²SCAN on a special quasirandom cell of 60 atoms, at 0 K and without the entropy of mixing", "program": "The DFT code, and icet 4.0 for the arrangement", "known_error": "We have no test on such alloys, and in our tests on eight alloys of two metals, the mixing energy missed the measured or fitted one by 17 meV per atom on average, and by 48 in Cu–Au."}, "notes": ["Neither end member was found to have moments, and the cell was calculated without spin.", "The formation energy is relative to hcp Sc (ferromagnetic in r²SCAN, unlike the real metal; the moments lower that metal by about 40 meV per Sc atom), fcc Ca and diamond Ge."], "values": {"mixing_energy_meV_per_atom": 58.7, "interaction_parameter_eV_per_shared_site": 0.601, "formation_energy_eV_per_atom": -0.799, "density_g_per_cm3": 4.75, "volume_Å3_per_atom": 20.33, "volume_above_vegards_law_percent": -0.6}, "structure": {"cell": {"a": 4.151, "b": 10.274, "c": 3.813}, "sites": [[{"Sc": 0.733, "Ca": 0.267}, "4c", 0, 0.1367, 0.25], ["Ge", "4c", 0, 0.4137, 0.25]], "relaxed_in": "r²SCAN", "starting_structure": "one between the relaxed ScGe and CaGe, both begun in the structure of ScGe, which is a calculated one from the Materials Project"}, "ground_state": {"method": "r²SCAN", "program": "dft", "energy_above_hull_meV_per_atom": 59}, "notes_on_the_results": {"notes": ["The mixing energy takes the end members on the cell's own k-points, and would be 58.8 meV per atom with them on their usual meshes. In our tests on small cells of metals, the k-points left errors of up to 4 meV per atom in the mixing energy.", "The structure is the supercell's average, in ScGe's symmetry, and the atoms lie up to 0.19 Å from its sites. A learned potential took the relaxation's first steps, and DFT finished it."]}, "run_times": {"this_property": ["r²SCAN single point, 4 runs (4 atoms): from 4 s (400 k-points, light settings) to 10 s (400 k-points, spin-polarised, light settings) on 4 vCPUs, summing to 30 s.", "r²SCAN single point (4 atoms, 1,200 k-points): 14 s on 16 vCPUs (AMD EPYC).", "r²SCAN relaxation (4 atoms, 480 k-points, 5 steps): 6 s on 4 vCPUs (AMD EPYC 9R45).", "r²SCAN relaxation (4 atoms, 2,880 k-points, 5 steps): 9 s on 16 vCPUs (AMD EPYC).", "r²SCAN single point with band energies (4 atoms, 576 k-points, bands at 462 k-points): 25 s on 4 vCPUs (Intel Xeon Platinum 8488C).", "The learned potential PET-MAD, first guess at the structure, which DFT may not use (4 atoms): 10 s on 4 vCPUs (AMD EPYC).", "r²SCAN single point, 4 runs (4 atoms): from 8 s (336 k-points, light settings) to 12 s (336 k-points, spin-polarised, light settings) on 4 vCPUs (Intel Xeon), summing to 40 s.", "r²SCAN single point, 2 runs: 17 s (4 atoms, 1,200 k-points) and 3.9 min (60 atoms, 80 k-points) on 16 vCPUs (Intel Xeon).", "r²SCAN relaxation, 3 runs (4 atoms): from 7 s (160 k-points, 2 steps) to 16 s (420 k-points, 5 steps) on 4 vCPUs (Intel Xeon), summing to 35 s.", "r²SCAN relaxation, 2 runs: 28 s (4 atoms, 2,400 k-points, 4 steps) and 2.0 min (60 atoms, 36 k-points, 5 steps) on 16 vCPUs.", "r²SCAN single point with band energies (4 atoms, 448 k-points, bands at 347 k-points): 20 s on 4 vCPUs (Intel Xeon).", "The learned potential PET-MAD, relaxations of the shaken end members, with the choice of their supercell (60 atoms): 36 s on 4 vCPUs (Intel Xeon).", "icet and the learned potential PET-MAD, search for a special quasirandom structure, and its relaxation to start DFT from (60 atoms): 39 s on 4 vCPUs (Intel Xeon).", "Together these used 2.1 vCPU-hours.", "Its runs, timed or not, include those on its pure end members."]}}